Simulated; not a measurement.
{"formula": "LaNiC2", "space_group": "Amm2", "property": "sound speeds, the Debye temperature, and rough estimates of the thermal conductivity", "method": {"name": "Christoffel's equation for sound, starting from the crystal as relaxed in revTPSS", "program": "VASP 6.6.1", "run_in": "revTPSS", "by_quantity": ["Debye temperature, longitudinal speed of sound, transverse speed of sound: revTPSS, from the elastic constants"], "in_general": "The elastic constants, from strained cells in the ground state's own method, give the speeds and the Debye temperature. Cahill's model gives the conductivity of a glass, and Slack's formula a rough one for the crystal, with no scattering calculated and the anharmonicity guessed from Poisson's ratio. In our test on 51 measured crystals, with r²SCAN's elastic constants, Slack's was typically off by a factor of 2.6, either way. The ground state's own program gives the stresses. Our own scripts fit the elastic constants to them, and apply the published formulas."}, "values": {"longitudinal_sound_speed_of_a_polycrystal_in_km/s": 6.14, "shear_sound_speed_of_a_polycrystal_in_km/s": 3.51, "Debye_mean_of_the_sound_speeds_in_km/s": 3.87, "highest_sound_speed_in_any_direction_in_km/s": 6.87, "lowest_sound_speed_in_any_direction_in_km/s": 3.1, "acoustic_impedance_of_a_polycrystal_in_MRayl": 41.2, "Debye_temperature_from_the_elastic_constants_in_K": 482, "least_lattice_thermal_conductivity_at_300_K_by_Cahill's_model_in_W/(m_K)": 1.09, "lattice_thermal_conductivity_at_300_K_by_Slack's_formula_in_W/(m_K)": null}, "structure": {"cell": {"a": 3.958, "b": 4.538, "c": 6.106}, "sites": [["La", "2a", 0, 0, 0], ["Ni", "2b", 0.5, 0, 0.3891], ["C", "4e", 0.5, 0.1504, 0.6975]], "relaxed_in": "revTPSS", "starting_structure": "a calculated one from the Materials Project"}, "notes_on_the_results": {"notes": ["Sound, from the elastic constants by VASP's revTPSS: in a polycrystal 6.14 km/s lengthwise and 3.51 in shear, from a bulk modulus of 143 GPa, a shear modulus of 82.7 GPa and a density of 6.71 g/cm³. Its acoustic impedance is 41.2 MRayl.", "The three waves' speeds in km/s are 5.35, 3.58 and 3.26 along a; 6.71, 4.14 and 3.26 along b; 6.07, 4.14 and 3.58 along c. Over all directions they range from 3.10 to 6.87.", "Debye temperature: 482 K, from a mean speed of 3.87 km/s, which is over the single crystal's directions and weights the slowest waves most.", "Cahill's model gives 1.09 W/(m K) at 300 K for the conductivity that its lattice would have as a glass, which is roughly the least that it could have.", "In revTPSS it is a metal, whose electrons carry and scatter heat, so Slack's estimate is left out."]}, "run_times": {"this_calculation": ["The learned potential PET-OMat, finite-difference Hessian to precondition DFT's relaxation, 6 runs (4 atoms): 11 to 12 s each on 4 vCPUs (AMD EPYC), summing to 68 s.", "VASP, revTPSS relaxation in a fixed cell for the elastic constants, 6 runs (4 atoms, 19×19×19 k-mesh): from 17 min to 43 min (both of those: 3 steps) on 32 vCPUs, summing to 3.1 h.", "Together these used 98 vCPU-hours."]}}